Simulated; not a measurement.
{"formula": "Na3CmI6", "space_group": "C2", "property": "band gap", "method": {"name": "HSE06, without phonons or spin–orbit coupling, but for the values that name the coupling", "program": "dft", "known_error": "We have no test on such magnets, and in our tests on four magnetic dioxides of actinides HSE06 missed the measured gap by 0.3 eV on average."}, "notes": ["The least direct gap is taken within one spin.", "That is with the moments along c, and is only an estimate, since a magnet's band edges may be other states in the two methods.", "Coordinates of k are in the reciprocal axes of the conventional cell.", "The remaining notes are on the crystal's structure and ground state.", "Nearly all the compounds of Cm from which the hull is built are copies of like elements' compounds, so a missing competing phase is likelier than usual.", "r²SCAN+rVV10 can choose the wrong magnetic order, or give one to a crystal that really has none."], "caution": "The crystal's structure or ground state is in some doubt; see the notes after the results.", "values": {"band_gap_eV": 4.09, "gap_type": "indirect", "valence_top_at": "Γ", "conduction_bottom_at": "zone-boundary point k = (0, 1, 0)", "least_direct_gap_eV": 4.23, "least_direct_gap_at": "zone-boundary point k = (0, 1, 0)", "band_gap_with_spin_orbit_eV": 3.59}, "structure": {"cell": {"a": 7.785, "b": 13.439, "c": 7.72, "beta": 109.96}, "sites": [["Na", "2a", 0, 0, 0], ["Na", "2a", 0, 0.3351, 0], ["Na", "2b", 0, 0.8367, 0.5], ["Cm", "2a", 0, 0.6669, 0], ["I", "4c", 0.2456, 0.8289, 0.2492], ["I", "4c", 0.2417, 0.6678, 0.7549], ["I", "4c", 0.2461, 0.5056, 0.2483]], "relaxed_in": "r²SCAN+rVV10", "starting_structure": "a guess, made by putting other elements into another crystal's structure, with its cell estimated from like compounds, by learned potentials and a fit to DFT's volumes"}, "ground_state": {"method": "r²SCAN+rVV10", "program": "dft", "energy_above_hull_meV_per_atom": 11, "band_gap_eV": 2.76, "band_gap_with_spin_orbit_eV": 2.26, "magnetic_order": "ferromagnetic", "kind_of_order_is_decided_in_this_method": false}, "notes_on_the_results": {"notes": ["Both edges belong to the majority spin.", "The gap with spin–orbit coupling is HSE06's, less the 0.50 eV that the coupling takes from the gap in r²SCAN+rVV10 on this structure.", "The remaining notes are on the crystal's structure and ground state.", "The magnetic order is undecided, since the lowest states are too close to rank with confidence. The spins lie 7.7 Å or more apart and hardly couple, so they would be paramagnetic at all but the lowest temperatures.", "The gap depends on the order: in r²SCAN+rVV10 and on the same k-points, another state, with opposed spins and no net moment, has a gap that is 0.10 eV wider."]}, "run_times": {"this_property": ["HSE06 single point with band energies (10 atoms, 3×3×3 k-mesh, bands at 6 k-points, spin-polarised): 3.2 min on 16 vCPUs (AMD EPYC)."]}}